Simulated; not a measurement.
{"formula": "La5MnOs3O16", "space_group": "P-1", "property": "altermagnetism and spin splitting", "method": {"name": "r²SCAN+U (U = 1.7 eV on Mn)", "program": "dft", "known_error": "Its classing of a given order agreed with a second analysis for all 137 antiferromagnets in our tests, so it is as sure as the calculated order and structure."}, "notes": ["The values leave out spin–orbit coupling.", "The remaining notes are on the crystal's structure and ground state.", "With spin–orbit coupling a gap in r²SCAN+U is usually too narrow, so it needn't be nearer the real one than the gap without.", "The magnetic orders were compared without spin–orbit coupling, which is strong on Os, and can change which is lowest.", "r²SCAN+U can choose the wrong magnetic order, or give one to a crystal that really has none."], "caution": "The crystal's structure or ground state is in some doubt; see the notes after the results.", "structure": {"cell": {"a": 5.665, "b": 5.672, "c": 10.17, "alpha": 93.97, "beta": 93.65, "gamma": 90.82}, "sites": [["La", "1a", 0, 0, 0], ["La", "2i", 0.0312, 0.5043, 0.7078], ["La", "2i", 0.4911, 0.972, 0.296], ["Mn", "1h", 0.5, 0.5, 0.5], ["Os", "1b", 0, 0, 0.5], ["Os", "2i", 0.4476, 0.4462, 0.1074], ["O", "2i", 0.0771, 0.0763, 0.6877], ["O", "2i", 0.1782, 0.2912, 0.4665], ["O", "2i", 0.2137, 0.6897, 0.1309], ["O", "2i", 0.2303, 0.2234, 0.1751], ["O", "2i", 0.2962, 0.8179, 0.4953], ["O", "2i", 0.3014, 0.779, 0.8688], ["O", "2i", 0.3165, 0.3087, 0.9317], ["O", "2i", 0.4607, 0.4604, 0.7032]], "relaxed_in": "r²SCAN+U (U = 1.7 eV on Mn)", "starting_structure": "a calculated one from the Materials Project"}, "values": {"is_altermagnet": false, "largest_spin_moment_within_a_sphere_μB": 4.13}, "ground_state": {"method": "r²SCAN+U", "program": "dft", "energy_above_hull_meV_per_atom": 0, "magnetic_order": "antiferromagnetic"}, "notes_on_the_results": {"notes": ["In the calculated order, spins are opposed in all of the Os2–Os2 pairs at 2.42 Å. An element's sites are numbered as they come in the structure. The real crystal's pattern can be another.", "It isn't an altermagnet, since a translation takes one spin's atoms to the other's, which makes the two spins' bands the same at every k-point. None of the orders that were searched is one.", "The remaining notes are on the crystal's structure and ground state.", "The ground state's band edges weren't searched for again with spin–orbit coupling, so its gap with that may be too wide.", "The crystal has moments on Os, which has no U, and in our tests on such compounds the gap in r²SCAN+U was typically a third of HSE06's."]}}